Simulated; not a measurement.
{"series": "IrCl(CO)3* + SiH3* → Ir(CO)3* + SiH3Cl*, on the clean faces of conductors", "what_changes": "the face", "about": "These values are gathered from the members' own records, and the series may have further members that aren't given here. A pair of members is compared in the methods that have both. The methods disagree on it if two put it in opposite orders, each by more than any stated margin, and it's otherwise too close to tell if one is within that margin. Signs are counted likewise. A percentage is null where the mean size is within the margin. Agreement between methods doesn't show that they're right.", "quantities": [{"quantity": "the reaction's energy, in eV", "methods_and_checks": ["Plane-wave PAW DFT. rev-vdW-DF2 made the structures and vibrations, from starts that learned potentials proposed, and r²SCAN+rVV10, optB88-vdW and RPBE are single points on those structures. optB88-vdW is close kin to rev-vdW-DF2, so their agreement shows little, and RPBE has no dispersion, so it binds large fragments too weakly. A star marks what is adsorbed. Each fragment is alone in its cell on a clean face, where a film that grows is crowded and rough. Energies are electronic, with no zero-point energy unless they say so. Against 9 binding energies of H, O and small molecules on Ru, Rh and Ir, derived from measurements, the mean absolute error was 0.33 eV (29% of the mean size) in rev-vdW-DF2, 0.49 (43%) in r²SCAN+rVV10, 0.33 (29%) in optB88-vdW and 0.29 (25%) in RPBE. In rev-vdW-DF2, all of them were too strong. RPBE's error is mostly that of NH₃ and two alkanes, which it binds too weakly or not at all. In rev-vdW-DF2, 7 differences between them of over 0.2 eV (0.61 on average) were 25% off, and 100% had the right sign. So rev-vdW-DF2 missed our pass mark (0.2 eV and 25%, with differences under 50% off and 85% right in sign). Trends between faces are barely tested. No measured case had a halogen, a precursor or a large ligand, or was on Mo or a compound. In all 26 whole reactions that were checked against tabulated enthalpies (of metal halides, carbonyls and RuO₄), all four methods put the way from the gaseous precursor to the film too far uphill, by a mean 1.6 to 1.9 eV a molecule (47% to 57% of the mean size). Their spread doesn't show this error, and how it's shared among the steps is unknown."], "members": [{"member": "Ir(111)", "note": "SiH3Cl* is taken as it lands from the gas, with no full bond from its Si to the slab. A form with one may be much lower, and may be the one in which it lands on another face.", "rev-vdW-DF2": 0.7, "r²SCAN+rVV10": 0.92, "optB88-vdW": 0.62, "RPBE": 0.28}, {"member": "IrSi(011)", "note": "SiH3Cl* is taken as it lands from the gas, with no full bond from its Si to the slab. A form with one may be much lower, and may be the one in which it lands on another face.", "rev-vdW-DF2": 0.76, "r²SCAN+rVV10": 0.92, "optB88-vdW": 0.77, "RPBE": 0.76}], "agreement": {"margin": 0.05, "all methods but RPBE": {"on_each_member's_sign": {"agree": 2, "disagree": 0}, "on_each_pair's_order": {"agree": 0, "disagree": 0, "too_close_to_tell": 1}}, "all methods": {"on_each_member's_sign": {"agree": 2, "disagree": 0}, "on_each_pair's_order": {"agree": 0, "disagree": 0, "too_close_to_tell": 1}}, "r²SCAN+rVV10 against rev-vdW-DF2": {"on_each_member's_sign": {"agree": 2, "disagree": 0}, "on_each_pair's_order": {"agree": 0, "disagree": 0, "too_close_to_tell": 1}, "mean_difference": 0.19, "mean_absolute_difference_as_percent_of_the_mean_size": 26.0, "mean_absolute_difference_in_changes_between_members_as_percent_of_their_mean_size": 100.0}, "optB88-vdW against rev-vdW-DF2": {"on_each_member's_sign": {"agree": 2, "disagree": 0}, "on_each_pair's_order": {"agree": 1, "disagree": 0}, "mean_difference": -0.035, "mean_absolute_difference_as_percent_of_the_mean_size": 6.2, "mean_absolute_difference_in_changes_between_members_as_percent_of_their_mean_size": 150.0}, "RPBE against rev-vdW-DF2": {"on_each_member's_sign": {"agree": 2, "disagree": 0}, "on_each_pair's_order": {"agree": 1, "disagree": 0}, "mean_difference": -0.21, "mean_absolute_difference_as_percent_of_the_mean_size": 28.8, "mean_absolute_difference_in_changes_between_members_as_percent_of_their_mean_size": 700.0}}}]}